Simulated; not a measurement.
{"formula": "Sb2OSe2", "space_group": "C2/m", "property": "Seebeck coefficient against doping and temperature", "of": {"carriers": "electrons"}, "method": {"name": "Boltzmann equation at a constant relaxation time, on r²SCAN's bands with spin–orbit coupling and without rVV10", "program": "The DFT code and BoltzTraP2 26.3.1", "known_error": "In our only tests with gaps over 1 eV in r²SCAN, on three oxides and TiCoSb, whose gaps reach 2.2 eV, it fell short of all 14 measured coefficients, typically by a third. Our checks add no k-points between the lines that a note describes, so a value can occasionally be off by several times what they show, above all where many bands cross near an edge, as in a supercell."}, "notes": ["Each mass is that of one parabolic band with as many electrons and the same conductivity or Seebeck coefficient. Those are of the electrons alone, and count the undoped crystal's own among them.", "While one sign of carrier conducts, the coefficient depends on how the relaxation time changes with energy, and not on its length. The second set of values has scattering in proportion to the density of states, which in doped crystals missed measurements by more, nearly always falling short, and sometimes had the wrong sign.", "The highest power factor is sought among the dopings of 10¹⁷ to 10²¹ per cm³ that give the coefficient the carriers' own sign, and leave the Fermi level within 0.5 eV of the gap.", "Doping only moves the Fermi level in the static crystal's bands, which is crude at 10²¹ per cm³. Phonon drag and polarons are left out, and whether the crystal can be so doped or so heated isn't calculated.", "The remaining notes are on the crystal's structure and ground state.", "Without spin–orbit coupling, a narrow gap in r²SCAN+rVV10 of a compound of Sb, Te, Hg or Tl can be too wide as well as too narrow."], "caution": "Some of these results are doubtful; see the notes after them.", "values": {"net_doping_per_cm3": [1e+18, 1e+19, 1e+20, 1e+21], "seebeck_coefficient_microvolt_per_K": {"300 K": [-528, -334, -159, -15], "600 K": [-608, -410, -214, -32], "900 K": [-568, -440, -243, -49]}, "seebeck_coefficient_with_scattering_by_density_of_states_microvolt_per_K": {"300 K": [-445, -256, -131, -16], "600 K": [-584, -388, -209, -32], "900 K": [-608, -438, -245, -43]}, "seebeck_coefficient_by_axis_microvolt_per_K": {"best conducting": {"300 K": [-532, -338, -160, -14], "600 K": [-608, -410, -213, -30], "900 K": [-608, -440, -241, -45]}, "second": {"300 K": [-517, -328, -180, -26], "600 K": [-639, -442, -250, -53], "900 K": [-321, -475, -283, -83]}, "third": {"300 K": [-432, -236, -58, -24], "600 K": [-507, -311, -119, -63], "900 K": [351, -318, -162, -125]}}, "conductivity_over_relaxation_time_1e18_per_ohm_m_s": {"300 K": [0.068, 0.68, 6.5, 61], "600 K": [0.065, 0.65, 6.5, 60], "900 K": [0.086, 0.65, 6.4, 59]}, "conductivity_over_relaxation_time_by_axis_1e18_per_ohm_m_s": {"best conducting": {"300 K": [0.19, 1.9, 19, 170], "600 K": [0.19, 1.9, 18, 170], "900 K": [0.24, 1.8, 18, 160]}, "second": {"300 K": [0.0073, 0.071, 0.64, 14], "600 K": [0.0078, 0.078, 0.81, 14], "900 K": [0.015, 0.092, 0.95, 15]}, "third": {"300 K": [0.0069, 0.063, 0.32, 0.45], "600 K": [0.003, 0.029, 0.2, 0.51], "900 K": [0.0064, 0.019, 0.15, 0.66]}}, "undoped_seebeck_coefficient_microvolt_per_K": {"600 K": -633, "900 K": -479}, "undoped_seebeck_coefficient_with_scattering_by_density_of_states_microvolt_per_K": {"600 K": -924, "900 K": -654}, "undoped_seebeck_coefficient_by_axis_microvolt_per_K": {"best conducting": {"600 K": -926, "900 K": -642}, "second": {"600 K": 392, "900 K": 144}, "third": {"600 K": 855, "900 K": 649}}, "undoped_conductivity_over_relaxation_time_1e18_per_ohm_m_s": {"600 K": 0.00087, "900 K": 0.045}, "undoped_conductivity_over_relaxation_time_by_axis_1e18_per_ohm_m_s": {"best conducting": {"600 K": 0.0021, "900 K": 0.11}, "second": {"600 K": 0.00025, "900 K": 0.012}, "third": {"600 K": 0.00024, "900 K": 0.0095}}, "undoped_carriers_of_each_sign_per_cm3": {"600 K": 1.1e+16, "900 K": 6.1e+17}, "fermi_level_above_the_conduction_band_bottom_eV": {"300 K": [-0.08, -0.02, 0.06, 0.37], "600 K": [-0.23, -0.11, 0.02, 0.37], "900 K": [-0.38, -0.21, -0.02, 0.37]}, "conductivity_mass_in_electron_masses": {"300 K": [0.41, 0.42, 0.43, 0.46], "600 K": [0.43, 0.43, 0.43, 0.47], "900 K": [0.44, 0.44, 0.44, 0.48]}, "seebeck_mass_in_electron_masses": {"300 K": [1.3, 1.3, 1.4, 0.51], "600 K": [1.2, 1.2, 1.2, 0.53], "900 K": [1.0, 1.0, 0.99, 0.54]}, "highest_power_factor_over_relaxation_time_1e10_W_per_m_K2_s": {"300 K": 17, "600 K": 31, "900 K": 42}, "doping_at_that_power_factor_per_cm3": {"300 K": 1e+20, "600 K": 2e+20, "900 K": 2e+20}, "seebeck_coefficient_at_that_power_factor_microvolt_per_K": {"300 K": -148, "600 K": -172, "900 K": -176}, "gap_of_these_bands_eV": 1.05}, "structure": {"cell": {"a": 11.375, "b": 4.106, "c": 10.528, "beta": 103.53}, "sites": [["Sb", "4i", 0.1144, 0, 0.3786], ["Sb", "4i", 0.2009, 0, 0.8713], ["O", "4i", 0.2587, 0, 0.0677], ["Se", "4i", 0.3462, 0, 0.413], ["Se", "4i", 0.413, 0, 0.8119]], "relaxed_in": "r²SCAN+rVV10", "starting_structure": "a calculated one, made by putting other elements into a structure from the Materials Project or the Crystallography Open Database and relaxing it with the learned potential PET-OMat"}, "ground_state": {"method": "r²SCAN+rVV10", "program": "dft", "energy_above_hull_meV_per_atom": 6, "magnetic_order": "none"}, "notes_on_the_results": {"notes": ["The undoped crystal's own electrons and holes change the coefficient by 10 μV/K or more up to 10¹⁸ per cm³ at 900 K, and the second set's often at heavier doping and lower temperature too. Those values hang on the gap, and on giving electrons and holes the same relaxation time. r²SCAN usually makes a gap too narrow. HSE06 gives these bands a gap of 1.35 eV.", "The bands have a gap of 1.05 eV, against a gap of 1.10 eV without spin–orbit coupling.", "Within 0.3 eV of their bottom, the conduction bands have minima at the zone-boundary point k = (1, 0, −0.5) (one valley). Here k is in the reciprocal axes of the conventional cell. Valleys with a barrier of under 15 meV between them count as one. Where two bands cross, the interpolation can make the crossing look like a valley.", "The sums count the calculated bands' states within 1.2 eV of the band edges, with BoltzTraP2's limit on the Fermi function's argument (fd._FD_XMAX) set to 60. For the second set, our script finds the mean squared velocity at each energy in bins of 0.005 meV, on up to eight randomly shifted k-meshes.", "BoltzTraP2 interpolated the bands from 1,432 k-points that symmetry leaves distinct, and misses further points near the edges by about 1 meV. The crystal's lattice planes lie up to 10.2 Å apart, so each k-point near a band edge was put on a line of 12 across the zone, at right angles to those planes. As a check, the sums were repeated with lines of half as many, and with a Fourier series that is smoother from one line to the next, each time with other random shifts. That changes the given tables of Seebeck coefficients and conductivities by 1% or less, with a coefficient's size taken as at least 86 μV/K and at most 500.", "The undoped values hang on the gap, and the coefficient above all on the assumption that electrons and holes have the same relaxation time. At 600 K they hold only for a perfect crystal, since a real one's defects can outnumber so few carriers. At 300 K so few carriers cross the gap that they aren't given.", "The values without an axis are for grains of all orientations side by side. In so low a symmetry the axes are the conductivity's principal ones, which are found anew at each doping and temperature. It can conduct under 5% as well along the second and along the third as it does at best, so the coefficient there is of little use, and a few carriers of the other sign can set it."]}, "run_times": {"this_property": ["r²SCAN single point, 2 runs (10 atoms): 10 s (48 k-points) and 20 s (180 k-points) on 4 vCPUs (AMD EPYC).", "r²SCAN single point with band energies (10 atoms, 48 k-points, bands at 88 k-points): 10 s on 16 vCPUs (AMD EPYC).", "r²SCAN single point with band energies, 3 runs (10 atoms, 48 k-points): from 11 s (bands at 15 k-points) to 22 s (bands at 42 k-points) on 4 vCPUs (AMD EPYC), summing to 45 s.", "r²SCAN+SOC single point with band energies, 5 runs (10 atoms, 48 k-points): from 13 s (bands at 53 k-points) to 95 s (bands at 259 k-points) on 16 vCPUs (Intel Xeon), summing to 4.6 min.", "r²SCAN+SOC single point with band energies, 3 runs (10 atoms, 48 k-points): from 64 s (bands at 240 k-points) to 85 s (bands at 239 k-points) on 16 vCPUs (Intel Xeon), summing to 3.6 min.", "BoltzTraP2, band interpolation and Boltzmann transport, 3 runs (10 atoms, 9 bands): from 34 s to 78 s (both of those: 1,432 irreducible k-points) on 4 vCPUs (Intel Xeon), summing to 2.9 min.", "BoltzTraP2, band interpolation and search for valleys (10 atoms, 9 bands, 720 irreducible k-points): 31 s on 4 vCPUs (AMD EPYC).", "Together these used 2.5 vCPU-hours."]}}